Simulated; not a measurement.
{"formula": "La4Sb2AsP", "space_group": "P2/m", "property": "band gap", "method": {"name": "HSE06, without phonons or spin–orbit coupling, but for the values that name the coupling", "program": "dft", "known_error": "In our tests HSE06 closed several narrow gaps, of up to 0.3 eV, and an optical one of 0.75 eV. A zero can also be false where the real crystal has a lower symmetry."}, "values": {"band_gap_eV": 0.0, "band_gap_with_spin_orbit_eV": 0.0}, "structure": {"cell": {"a": 7.717, "b": 4.454, "c": 7.777, "beta": 109.31}, "sites": [["La", "2m", 0.247, 0, 0.7335], ["La", "2n", 0.2585, 0.5, 0.2682], ["Sb", "1a", 0, 0, 0], ["Sb", "1e", 0.5, 0.5, 0], ["As", "1f", 0, 0.5, 0.5], ["P", "1g", 0.5, 0, 0.5]], "relaxed_in": "r²SCAN+rVV10", "starting_structure": "a calculated one from the Alexandria database"}, "ground_state": {"method": "r²SCAN+rVV10", "program": "dft", "energy_above_hull_meV_per_atom": 24, "band_gap_eV": 0.0, "band_gap_with_spin_orbit_eV": 0.0, "magnetic_order": "none"}, "notes_on_the_results": {"notes": ["The valence and conduction bands overlap, by at least 0.35 eV.", "When HSE06 is made self-consistent with spin–orbit coupling, any gap is still under 0.05 eV."]}, "run_times": {"this_property": ["HSE06 single point with band energies (8 atoms, 54 k-points, bands at 5 k-points): 22 s on 16 vCPUs (AMD EPYC).", "HSE06+SOC single point (8 atoms, 54 k-points): 2.3 min on 16 vCPUs (AMD EPYC).", "Together these used 43 vCPU-minutes."]}}